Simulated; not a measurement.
{"formula": "Sr2InTaO6", "space_group": "Fm-3m", "property": "Seebeck coefficient against doping and temperature", "of": {"carriers": "electrons"}, "method": {"name": "Boltzmann equation at a constant relaxation time, on HSE06's bands with spin–orbit coupling, as our own script fitted them to its levels and r²SCAN's", "program": "The DFT code and BoltzTraP2 26.3.1", "known_error": "In our only tests with gaps over 1 eV in r²SCAN, on three oxides and TiCoSb, whose gaps reach 2.2 eV, it fell short of all 14 measured coefficients, typically by a third."}, "notes": ["BoltzTraP2 interpolated the bands from 78 k-points that symmetry leaves distinct, and misses further points near the edges by about 2 meV.", "Each mass is that of one parabolic band with as many electrons and the same conductivity or Seebeck coefficient.", "While one sign of carrier conducts, the coefficient depends on how the relaxation time changes with energy, and not on its length. The second set of values has scattering in proportion to the density of states, which in doped crystals missed measurements by more, nearly always falling short, and sometimes had the wrong sign.", "Doping only moves the Fermi level in the static crystal's bands, which is crude at 10²¹ per cm³. Phonon drag and polarons are left out, and whether the crystal can be so doped or so heated isn't calculated.", "The remaining notes are on the crystal's structure and ground state.", "In a wide-gap oxide of Ti, V, Nb, Ta, Mo or W, the gap in r²SCAN is typically 0 to 15% below the measured edge of absorption, by our tests.", "With spin–orbit coupling a gap in r²SCAN is usually too narrow, so it needn't be nearer the real one than the gap without."], "caution": "Some of these results are doubtful; see the notes after them.", "structure": {"cell": {"a": 8.174}, "sites": [["Sr", "8c", 0.25, 0.25, 0.25], ["In", "4a", 0, 0, 0], ["Ta", "4b", 0.5, 0.5, 0.5], ["O", "24e", 0.2589, 0, 0]], "relaxed_in": "r²SCAN", "starting_structure": "a calculated one from the Materials Project"}, "values": {"net_doping_per_cm3": [1e+18, 1e+19, 1e+20, 1e+21], "seebeck_coefficient_microvolt_per_K": {"300 K": [-689, -491, -298, -140], "600 K": [-804, -606, -409, -222], "900 K": [-856, -658, -460, -265]}, "seebeck_coefficient_with_scattering_by_density_of_states_microvolt_per_K": {"300 K": [-607, -409, -219, -69], "600 K": [-721, -523, -327, -150], "900 K": [-798, -600, -403, -218]}, "conductivity_over_relaxation_time_1e18_per_ohm_m_s": {"300 K": [0.0096, 0.096, 0.95, 8.7], "600 K": [0.008, 0.08, 0.8, 7.6], "900 K": [0.0069, 0.069, 0.69, 6.7]}, "fermi_level_above_the_conduction_band_bottom_eV": {"300 K": [-0.14, -0.08, -0.02, 0.07], "600 K": [-0.35, -0.23, -0.11, 0.03], "900 K": [-0.58, -0.4, -0.22, -0.03]}, "conductivity_mass_in_electron_masses": {"300 K": [2.9, 2.9, 3.0, 3.2], "600 K": [3.5, 3.5, 3.5, 3.7], "900 K": [4.1, 4.1, 4.1, 4.2]}, "seebeck_mass_in_electron_masses": {"300 K": [4.5, 4.6, 4.7, 5.5], "600 K": [5.5, 5.5, 5.6, 5.8], "900 K": [5.5, 5.5, 5.5, 5.5]}, "highest_power_factor_over_relaxation_time_1e10_W_per_m_K2_s": {"300 K": 17, "600 K": 37, "900 K": 47}, "doping_at_that_power_factor_per_cm3": {"300 K": 1e+21, "600 K": 1e+21, "900 K": 1e+21}, "seebeck_coefficient_at_that_power_factor_microvolt_per_K": {"300 K": -140, "600 K": -222, "900 K": -265}, "gap_of_these_bands_eV": 5.89}, "ground_state": {"method": "r²SCAN", "program": "dft", "energy_above_hull_meV_per_atom": 38, "magnetic_order": "none"}, "notes_on_the_results": {"notes": ["The bands are r²SCAN's, corrected by a fit to HSE06's own levels at 72 k-points. Near the edges the fit misses a point that is left out of it by about 18 meV, on average.", "The bands have a gap of 5.89 eV, against a gap of 4.79 eV in r²SCAN with spin–orbit coupling.", "Within 0.3 eV of their bottom, the conduction bands have minima at Γ (one valley, shared by 2 bands) and at Γ (one valley, 0.07 eV higher). Near the conduction band's bottom the fit misses one of HSE06's own levels by 94 meV, so a valley there may be only the fit's, and the electrons' masses and coefficients may be well off.", "The highest power factor is sought among the dopings of 10¹⁷ to 10²¹ per cm³ that give the coefficient the carriers' own sign, and leave the Fermi level within 0.5 eV of the gap. At 300, 600 and 900 K it is still rising at one of those limits.", "The remaining notes are on the crystal's structure and ground state.", "The crystal lies 38 meV per atom above another structure of this formula, a measured one (COD 1544359) in space group P2_1/c."]}, "run_times": {"this_property": ["r²SCAN+SOC single point with band energies, 4 runs (10 atoms, 4×4×4 k-mesh): from 10 s (bands at 2 k-points) to 18 s (bands at 20 k-points) on 4 vCPUs (AMD EPYC), summing to 50 s.", "r²SCAN+SOC single point with band energies (10 atoms, 4×4×4 k-mesh, bands at 78 k-points): 15 s on 16 vCPUs (AMD EPYC).", "Gaussian-process model of a hybrid's correction to the bands, 4 runs: 1 to 2 s each on 4 vCPUs (Intel Xeon), summing to 6 s.", "HSE06+SOC single point with band energies, 3 runs (10 atoms, 3×3×3 k-mesh, light settings): from 34 s (bands at 20 k-points) to 45 s (bands at 28 k-points) on 16 vCPUs (AMD EPYC), summing to 2.0 min.", "BoltzTraP2, band interpolation and Boltzmann transport (10 atoms, 15 bands, 78 irreducible k-points): 7 s on 4 vCPUs (Intel Xeon).", "BoltzTraP2, band interpolation and search for valleys (10 atoms, 15 bands, 78 irreducible k-points): 3 s on 4 vCPUs (Intel Xeon).", "Together these used 41 vCPU-minutes."]}}